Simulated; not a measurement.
{"formula": "CdCoSnO4", "space_group": "Imma", "property": "effective masses", "method": {"name": "r²SCAN+U without spin–orbit coupling or phonons, as the bare bands' conductivity masses, averaged over each edge's carriers at 300 K", "program": "The DFT code and BoltzTraP2 26.3.1", "known_error": "We have no test on magnets, whose masses depend strongly on the functional and the U."}, "notes": ["A carrier's mass is the harmonic mean over directions.", "The distance to the next band is the least at one k-point, among the states within 0.1 eV of the edge.", "The moments are held in their order, which a real crystal may have lost at 300 K. Another order, even of nearly the same energy, can halve or double a heavy mass.", "Values are capped at 50 mₑ. A heavier mass is only rough, and the interpolation's noise can make it far too light.", "These masses can depend strongly on the U, and with the same U two codes differed by a quarter in one of our tests. Real carriers in such a crystal may hop as small polarons, which are left out.", "The remaining notes are on the crystal's structure and ground state.", "In our tests on oxides, the gap in r²SCAN with a U missed measured ones by 0.5 eV on average, and was about as often too wide as too narrow.", "r²SCAN+U can choose the wrong magnetic order, or give one to a crystal that really has none."], "caution": "Some of these results are doubtful; see the notes after them.", "structure": {"cell": {"a": 6.206, "b": 6.37, "c": 9.064}, "sites": [["Cd", "4e", 0, 0.25, 0.6405], ["Co", "4c", 0.25, 0.25, 0.25], ["Sn", "4a", 0, 0, 0], ["O", "8h", 0, 0.0301, 0.2243], ["O", "8i", 0.2206, 0.25, 0.0069]], "relaxed_in": "r²SCAN+U (U = 2.3 eV on Co)", "starting_structure": "a calculated one from the Alexandria database"}, "values": {"electron_mass_mₑ": 0.26, "electron_masses_by_direction_mₑ": {"along b": 0.25, "along c": 0.26, "along a": 0.27}, "electron_density_of_states_mass_mₑ": 0.26, "effective_density_of_conduction_states_at_300_K_per_cm3": 3.3e+18, "distance_to_the_next_conduction_band_of_its_spin_eV": 2.46, "hole_mass_mₑ": 2.5, "hole_masses_by_direction_mₑ": {"along a": 1.6, "along b": 1.8, "along c": "over 50"}, "hole_density_of_states_mass_mₑ": 5.1, "effective_density_of_valence_states_at_300_K_per_cm3": 2.9e+20, "distance_to_the_next_valence_band_of_its_spin_eV": 0.0}, "ground_state": {"method": "r²SCAN+U", "program": "dft", "energy_above_hull_meV_per_atom": 0, "magnetic_order": "antiferromagnetic"}, "notes_on_the_results": {"notes": ["Holes: 1.56 mₑ along a, 1.82 along b and over 110 along c, with a harmonic mean of 2.50. Their density-of-states mass, with all bands and valleys, is 5.15 mₑ. At the edge's own wavevector, the next band of its spin lies 0.01 eV lower. Among the states within 0.1 eV of the edge, that vertical distance falls to zero.", "HSE06 puts a band edge in another valley, so the masses may differ from these.", "The gap of these bands, 0.97 eV, is well under HSE06's, 1.85, but HSE06 can overstate the gaps of such compounds, so either may be the nearer.", "The magnetic cell is twice as large as the crystal's primitive cell. That folds the bands, so the next band can be the same one, brought from another wavevector."]}, "run_times": {"this_property": ["r²SCAN+U single point with band energies, 6 runs (28 atoms, 96 k-points, spin-polarised): from 20 s (bands at 36 k-points) to 1.9 min (bands at 320 k-points) on 16 vCPUs (AMD EPYC), summing to 5.9 min.", "BoltzTraP2, band interpolation and Boltzmann transport (28 atoms, 12 bands, 383 irreducible k-points): 10 s on 4 vCPUs (AMD EPYC).", "Together these used 95 vCPU-minutes."]}}